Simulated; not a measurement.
{"material": "amorphous Si₅₄Ba₂₃Zr₂₃ oxynitride with 40% N", "family": "silicate glasses and oxynitrides", "design": {"base": "Si", "second": "Zr", "second_percent": 23, "third": "Ba", "third_percent": 23, "fourth": null, "fourth_percent": 0, "nitrogen": 40}, "nominal_atomic_percent": {"Ba": 9.29, "N": 23.84, "O": 35.76, "Si": 21.82, "Zr": 9.29}, "method": "The learned potential PET-MAD-S 1.6 cooled 6 melts of about 101 atoms (starting temperature 4000 to 4400 K) at 88 to 96 K/ps, with its pressure corrected to DFT's, to 45% of their starting temperature, and then to 300 K in a few ps. r²SCAN+rVV10 then relaxed each glass's atoms and volume at 0 K. Springs kept the hot anions from pairing. So fast a quench leaves more disorder than a real glass has, and the composition may really crystallise or unmix. VASP then calculated the cells in r²SCAN+rVV10 at one k-point, without spin. A cell counts as relaxed if no force is over 0.15 eV/Å. A learned potential proposes how the ions follow a strain or a field, and directions in which it slides are pinned. That can leave one cell's modulus a fifth too high. The moduli are Voigt's averages, an upper bound. Neighbours are counted within 1.32 times the cation's usual distance to its three nearest anions, and their means are over the cations. The mean bond length averages each kind of bond's median. The formation energy is from the elements' crystals and molecules, whose runs had their own cutoff and k-meshes, with no correction. The electrons' responses are plain r²SCAN's. The spectrum is of independent electrons on a finer mesh, with the empty bands raised by HSE06's shift. Tauc's line is fitted where α is 30,000 to 200,000 per cm, and no gap is given where it ends well below the cells' lowest transitions. The index is at 633 nm, from ε∞ in a finite field, with that spectrum's dispersion.", "check_against_measurements": {"summary": "Against measurements on dense films and bulk glasses of oxides and oxynitrides, this method's mean error, and its root-mean-square error in a change, were: density 1% low and 5% (45 cases); Young's modulus 18% low and 21% (29 cases); index 1% high and 3% (34 cases); dielectric constant κ 3% low and 37% (76 cases); Tauc gap 13% low and 23% (31 cases, and 1 with no value). Over amorphous materials of all sorts, they were 1% high and 2% for 50 bond lengths, and 1% high and 13% for 53 coordination numbers. No formation energy or thermal conductivity was compared.", "properties": {"density": {"bar": "met", "least_change_taken_as_resolved": "12%"}, "Young's modulus": {"bar": "missed, with an error in a change of 21% (23% among films), against a bar of 11% and 64% for predicting no change", "least_change_taken_as_resolved": "26%"}, "refractive index": {"bar": "missed, with an error in a change of 4.1% among films, against a bar of 3.5% and 19% for predicting no change", "least_change_taken_as_resolved": "7%"}, "dielectric constant κ": {"bar": "missed, with an error in a change of 37% (45% among films), against a bar of 15% and 90% for predicting no change", "least_change_taken_as_resolved": "45%"}, "Tauc gap": {"bar": "missed, with an error in a change of 23%, against a bar of 9% and 39% for predicting no change", "least_change_taken_as_resolved": "26%"}, "mean bond length": {"bar": "missed, with an error in a change of 2.7% among films, against a bar of 2% and 22% for predicting no change", "least_change_taken_as_resolved": "4%"}, "mean coordination number": {"bar": "missed, with an error in a change of 13% (15% among films), against a bar of 10% and 69% for predicting no change", "least_change_taken_as_resolved": "17%"}}}, "density_g_per_cm3": {"mean": 4.164, "standard_error": 0.048, "cells": 6}, "youngs_modulus_gpa": {"mean": 99.102, "standard_error": 5.771, "cells": 6}, "refractive_index": {"mean": 1.959, "standard_error": 0.008, "cells": 4}, "static_dielectric_constant": {"mean": 12.762, "standard_error": 0.52, "cells": 4}, "tauc_gap_ev": {"mean": 3.86, "standard_error": 0.037, "cells": 4}, "mean_coordination": {"mean": 5.283, "standard_error": 0.068, "cells": 6}, "mean_bond_length_angstrom": {"mean": 2.206, "standard_error": 0.018, "cells": 6}, "formation_energy_ev_per_atom": {"mean": -2.423, "standard_error": 0.012, "cells": 6}, "reuss_lower_bound_on_youngs_modulus_gpa": 91.002, "neighbours": {"Ba": {"N": {"number": 2.696, "median_distance_angstrom": 2.938}, "O": {"number": 5.214, "median_distance_angstrom": 2.837}}, "N": {"Ba": {"number": 1.049, "median_distance_angstrom": 2.938}, "Si": {"number": 1.868, "median_distance_angstrom": 1.716}, "Zr": {"number": 0.965, "median_distance_angstrom": 2.177}}, "O": {"Ba": {"number": 1.352, "median_distance_angstrom": 2.837}, "Si": {"number": 1.199, "median_distance_angstrom": 1.65}, "Zr": {"number": 0.829, "median_distance_angstrom": 2.127}}, "Si": {"N": {"number": 2.038, "median_distance_angstrom": 1.716}, "O": {"number": 1.962, "median_distance_angstrom": 1.65}}, "Zr": {"N": {"number": 2.482, "median_distance_angstrom": 2.177}, "O": {"number": 3.196, "median_distance_angstrom": 2.127}}}, "spectrum": {"note": "Near and below the gap it includes the defect states that so fast a quench leaves.", "photon_energy_ev": [2.9, 3.4, 3.9, 4.4, 4.9, 5.4, 5.9, 6.4, 6.9], "epsilon_2": [0.0, 0.003, 0.065, 0.243, 0.694, 1.281, 1.9, 2.26, 2.633]}, "notes_on_the_results": {"remarks": ["HSE06's highest filled and lowest empty levels at Γ, which may be a defect's, lie 3.74, 3.26, 3.52, 3.83 eV apart in the cells. It puts the six levels on each side of the gap 0.92 eV further apart, on average, than r²SCAN does.", "Tauc's line is fitted to the cells' mean r²SCAN spectrum of independent electrons, raised by that much, where α is 30,000 to 200,000 cm⁻¹. α first reaches 10,000 cm⁻¹ at 4.05 eV and 100,000 cm⁻¹ at 5.10 eV.", "The cells' own indices are 1.950, 1.950, 1.953, 1.983, and those cells' mean density is 4.227 g/cm³."]}, "run_times": ["melt and quench on the learned potential PET-MAD-S 1.6 (with VASP's single points, to correct its pressure), 6 runs (99 to 102 atoms): 7,110 to 8,377 s each on 4 vCPUs (AMD EPYC).", "r²SCAN+rVV10 relaxation in VASP, 6 runs (99 to 102 atoms): 477 to 1,434 s each on 16 vCPUs (AMD EPYC, Intel Xeon).", "r²SCAN response to a field in VASP, 4 runs (99 to 102 atoms): 833 to 2,548 s each on 16 vCPUs (AMD EPYC, Intel Xeon).", "r²SCAN+rVV10 force constants in VASP, 4 runs (99 to 102 atoms): 375 to 660 s each on 16 vCPUs (AMD EPYC, Intel Xeon).", "r²SCAN+rVV10 elastic constants in VASP, 6 runs (99 to 102 atoms): 794 to 1,324 s each on 16 vCPUs (AMD EPYC, Intel Xeon).", "HSE06 levels in VASP, 4 runs (99 to 102 atoms): 221 to 475 s each on 16 vCPUs (AMD EPYC, Intel Xeon).", "r²SCAN optical spectrum in VASP, 4 runs (99 to 102 atoms): 635 to 1,166 s each on 16 vCPUs (AMD EPYC)."]}